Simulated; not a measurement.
{"formula": "Y3IrPt2Zn3", "space_group": "P-62m", "property": "Bader charges", "method": {"name": "r²SCAN, with Bader's analysis of the density", "program": "our DFT code", "known_error": "In our tests on over 100 crystals, our DFT code's and VASP's mean charges of an element differed by 0.01 e in the median, and by about 0.3 e at most, in perchlorates, where our DFT code's match a calculation with all the electrons."}, "notes": ["A Bader charge is not an oxidation state: in a salt it's usually smaller, and in an alloy it also counts how the atoms share the space.", "Our own script averages the atoms' charges, and gives any maximum of the density on a bond between two like atoms of a non-metal or metalloid to those atoms.", "Electrons between the atoms, as in an electride, count as an atom's unless the density has a maximum there.", "The values leave out spin–orbit coupling."], "values": {"mean_charges_e": {"Y": 1.74, "Ir": -1.64, "Pt": -1.86, "Zn": 0.05}, "mean_basin_volumes_Å3": {"Y": 14.9, "Ir": 25.2, "Pt": 28.4, "Zn": 15.9}}, "structure": {"cell": {"a": 7.177, "c": 3.907}, "sites": [["Y", "3f", 0.4018, 0, 0], ["Ir", "1a", 0, 0, 0], ["Pt", "2d", "1/3", "2/3", 0.5], ["Zn", "3g", 0.7573, 0, 0.5]], "relaxed_in": "r²SCAN", "starting_structure": "a calculated one from the Open Quantum Materials Database"}, "ground_state": {"method": "r²SCAN", "program": "our DFT code", "energy_above_hull_meV_per_atom": 14, "magnetic_order": "none"}, "run_times": {"this_property": ["Our DFT code, r²SCAN single point with Bader charges (9 atoms, 637 k-points): 35 s on 4 vCPUs (AMD EPYC)."]}}